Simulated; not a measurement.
{"conductor": "TaC (rock salt)", "space_group": "Fm-3m (225)", "shape": "a free-standing (100) film", "atoms_in_the_bare_cut's_repeat": "Ta8C8", "nominal_thickness_nm_at_r²SCAN's_lattice": 1.79, "series": ["The (100) films of TaC (rock salt)", "Conductors' bare films of about 1.8 nm in thickness"], "about": "The ballistic conductance counts the channels that are open along the current, with the atoms at rest. It's the most that this perfect periodic structure could pass, with ideal contacts, and isn't a resistivity: a real line conducts far less once it's longer than a mean free path, and roughness can scatter its surface's states most.", "method": "Plane-wave PAW DFT in VASP, in r²SCAN, PBEsol, RPBE and PBEsol+SOC, at 450 eV, with the datasets C and Ta_pv, about 15 Å of vacuum and no dipole correction. The structure is r²SCAN's, and in PBEsol and RPBE it's scaled evenly to that method's own bulk volume, without being relaxed again. PBEsol+SOC adds spin–orbit coupling to PBEsol's converged potential, without further self-consistency. The self-consistent run, which gives the work function, has a Gaussian smearing of 0.06 eV, and k-points that span 60 Å or more. In its fixed potential we took the bands and their slopes at 872 k-points in r²SCAN, on a mesh that is 3 times as fine near the Fermi level. Our own script then continued each level linearly across its cell of that mesh, found the chemical potential at 300 K, and averaged the number of open channels over the electrons' energies. The bulk's values are calculated likewise, along the same direction. The nominal thickness is that of a layer that holds the conductor's atoms at the bulk's mean volume for an atom. The excess energy is at 0 K, over as much of the bulk crystal as its atoms make. 1 fΩ m² is 10⁻¹⁵ Ω m², and one quantum is 77.5 µS.", "structure_found_by": "It's a flat cut through the crystal. It keeps r²SCAN's bulk lattice along its plane, in the shortest repeat. PBEsol relaxed all its atoms, both as cut and from a shaken start with no symmetry. The shaken one ended no lower, to within 6 meV, so r²SCAN then relaxed the other. Longer repeats and other packings weren't searched, so it needn't be the lowest form, and a real film might reconstruct or break up. r²SCAN's relaxation has 0.1 eV of smearing, and k-points that span 40 Å or more. With those it also tried a start with parallel moments and one with mixed signs. No moment of 0.1 μB stayed that lowers the cell by 3 meV, so the final runs start with no spin.", "tests": "Our sums gave free electrons' exact conductance within 1% in one, two and three dimensions, but they can miscount at a node or a small gap, usually upwards, unless the mesh there is very fine. Several metals' bulk conductances are within about 1% of those that a second code, our DFT code, gave by another method, and CoSi's and CuAl2's within 3%. A finer mesh moved most tested bulks' by at most about 1%. In seven films, of Cu, Ru, Mo, NiAl, MoP, CoSi and NbAs, a cutoff of 600 eV, 5 Å more vacuum, denser k-points or a finer mesh for the bands moved r²SCAN's conductance by at most 1.1%, its excess energy by 0.4% and its work function by 0.03 eV (0.7%). ", "lab_check": "The conductance hasn't been checked against measurements. The work functions missed our check, on 24 clean faces of ten elements, in films of 1.5 nm or more, against Derry, Kern and Worth's recommended values (as arXiv:1902.07811 quotes them). On average r²SCAN's were 0.28 eV (5.9%) off, PBEsol's 0.20 eV (4.2%) and RPBE's 0.41 eV (8.7%), mostly too low, where our mark was 5%. Their changes between faces were 38 to 43% off, against a mark of 35%, though about 89% had the right sign.", "results": {"r²SCAN": {"ballistic_conductance_along": {"[011]": {"in_quanta_of_2e2_over_h_per_nm_of_width": 24.1, "per_area_of_the_cross_section_per_fOhm_m2": 1.04, "the_bulk's_per_fOhm_m2": 1.07, "over_the_bulk's": 0.971, "quanta_with_the_chemical_potential_shifted_by_eV": {"-0.2": 22.0, "-0.1": 22.9, "+0.1": 25.2, "+0.2": 26.1}, "conductivity_over_the_bulk's_if_all_states_had_one_lifetime": 0.844}, "[001]": {"in_quanta_of_2e2_over_h_per_nm_of_width": 21.9, "per_area_of_the_cross_section_per_fOhm_m2": 0.948, "the_bulk's_per_fOhm_m2": 0.941, "over_the_bulk's": 1.01, "quanta_with_the_chemical_potential_shifted_by_eV": {"-0.2": 20.3, "-0.1": 21.1, "+0.1": 22.6, "+0.2": 23.2}, "conductivity_over_the_bulk's_if_all_states_had_one_lifetime": 0.844}}, "density_of_states_at_the_chemical_potential_per_eV_and_atom_of_the_conductor": 0.325, "the_bulk's_density_of_states": 0.3, "work_function_eV": 3.57, "excess_energy_eV_per_atom": 0.128, "excess_energy_per_nominal_surface_J_m2": 1.64}, "PBEsol": {"lengths_scaled_by": 0.9945, "ballistic_conductance_along": {"[011]": {"in_quanta_of_2e2_over_h_per_nm_of_width": 24.0, "per_area_of_the_cross_section_per_fOhm_m2": 1.05, "the_bulk's_per_fOhm_m2": 1.08, "over_the_bulk's": 0.966, "quanta_with_the_chemical_potential_shifted_by_eV": {"-0.2": 21.8, "-0.1": 22.7, "+0.1": 25.1, "+0.2": 26.1}, "conductivity_over_the_bulk's_if_all_states_had_one_lifetime": 0.828}, "[001]": {"in_quanta_of_2e2_over_h_per_nm_of_width": 21.9, "per_area_of_the_cross_section_per_fOhm_m2": 0.954, "the_bulk's_per_fOhm_m2": 0.951, "over_the_bulk's": 1.0, "quanta_with_the_chemical_potential_shifted_by_eV": {"-0.2": 20.3, "-0.1": 20.9, "+0.1": 22.6, "+0.2": 23.3}, "conductivity_over_the_bulk's_if_all_states_had_one_lifetime": 0.828}}, "density_of_states_at_the_chemical_potential_per_eV_and_atom_of_the_conductor": 0.336, "the_bulk's_density_of_states": 0.309, "work_function_eV": 3.74, "excess_energy_eV_per_atom": 0.139, "excess_energy_per_nominal_surface_J_m2": 1.8}, "RPBE": {"lengths_scaled_by": 1.0068, "ballistic_conductance_along": {"[011]": {"in_quanta_of_2e2_over_h_per_nm_of_width": 23.8, "per_area_of_the_cross_section_per_fOhm_m2": 1.03, "the_bulk's_per_fOhm_m2": 1.06, "over_the_bulk's": 0.969, "quanta_with_the_chemical_potential_shifted_by_eV": {"-0.2": 21.6, "-0.1": 22.5, "+0.1": 25.1, "+0.2": 26.0}, "conductivity_over_the_bulk's_if_all_states_had_one_lifetime": 0.836}, "[001]": {"in_quanta_of_2e2_over_h_per_nm_of_width": 21.7, "per_area_of_the_cross_section_per_fOhm_m2": 0.935, "the_bulk's_per_fOhm_m2": 0.929, "over_the_bulk's": 1.01, "quanta_with_the_chemical_potential_shifted_by_eV": {"-0.2": 20.1, "-0.1": 20.8, "+0.1": 22.5, "+0.2": 23.2}, "conductivity_over_the_bulk's_if_all_states_had_one_lifetime": 0.836}}, "density_of_states_at_the_chemical_potential_per_eV_and_atom_of_the_conductor": 0.35, "the_bulk's_density_of_states": 0.321, "work_function_eV": 3.49, "excess_energy_eV_per_atom": 0.106, "excess_energy_per_nominal_surface_J_m2": 1.34}, "PBEsol+SOC": {"lengths_scaled_by": 0.9945, "ballistic_conductance_along": {"[011]": {"in_quanta_of_2e2_over_h_per_nm_of_width": 23.1, "per_area_of_the_cross_section_per_fOhm_m2": 1.01, "the_bulk's_per_fOhm_m2": 1.08, "over_the_bulk's": 0.932, "quanta_with_the_chemical_potential_shifted_by_eV": {"-0.2": 21.1, "-0.1": 21.9, "+0.1": 24.0, "+0.2": 25.2}, "conductivity_over_the_bulk's_if_all_states_had_one_lifetime": 0.796}, "[001]": {"in_quanta_of_2e2_over_h_per_nm_of_width": 21.3, "per_area_of_the_cross_section_per_fOhm_m2": 0.93, "the_bulk's_per_fOhm_m2": 0.948, "over_the_bulk's": 0.981, "quanta_with_the_chemical_potential_shifted_by_eV": {"-0.2": 19.9, "-0.1": 20.5, "+0.1": 21.8, "+0.2": 22.7}, "conductivity_over_the_bulk's_if_all_states_had_one_lifetime": 0.796}}, "density_of_states_at_the_chemical_potential_per_eV_and_atom_of_the_conductor": 0.329, "the_bulk's_density_of_states": 0.312}}, "agreement_on_the_conductance_per_area": {"[011]": {"range_across_methods_as_percent_of_their_mean": 4, "it_is": "within 3% of the bulk's in at least one method"}, "[001]": {"range_across_methods_as_percent_of_their_mean": 3, "it_is": "within 3% of the bulk's in at least one method"}}, "inside_the_film": {"about": "In r²SCAN. The shares of the conductance along [011] weigh each state by its projections on the atoms' spheres, which favour d orbitals.", "layers": 8, "spacings_of_the_top_layers_in_the_bulk_and_here_A": [[2.234, 2.204], [2.234, 2.232], [2.234, 2.244]], "percent_of_the_conductance_by_layer_from_the_top": [["TaC", 12.0], ["TaC", 13.8], ["TaC", 11.8], ["TaC", 12.5], ["TaC", 12.5], ["TaC", 11.8], ["TaC", 13.8], ["TaC", 12.0]]}, "structure_in_r²SCAN": {"repeat_A": [[3.1587, 0.0, 0.0], [0.0, 3.1587, 0.0]], "currents'_directions": {"[011]": [1.0, 0.0, 0.0], "[001]": [0.707, 0.707, 0.0]}, "atoms_A": [["C", 0.0, 0.0, 7.406], ["Ta", 1.579, 1.579, 7.601], ["C", 1.579, 1.579, 9.692], ["Ta", 0.0, 0.0, 9.722], ["C", 0.0, 0.0, 11.952], ["Ta", 1.579, 1.579, 11.928], ["C", 1.579, 1.579, 14.156], ["Ta", 0.0, 0.0, 14.212], ["C", 0.0, 0.0, 16.444], ["Ta", 1.579, 1.579, 16.388], ["C", 1.579, 1.579, 18.648], ["Ta", 0.0, 0.0, 18.672], ["C", 0.0, 0.0, 20.908], ["Ta", 1.579, 1.579, 20.878], ["C", 1.579, 1.579, 23.194], ["Ta", 0.0, 0.0, 22.999]]}, "run_times": ["r²SCAN relaxation of a bulk crystal, in VASP, 2 runs (2 atoms): 13 to 32 s each on 16 vCPUs (AMD EPYC, Intel Xeon).", "r²SCAN bands of a bulk crystal, in VASP (2 atoms): 261 s on 16 vCPUs (Intel Xeon).", "PBEsol relaxation of a bulk crystal, in VASP, 2 runs (2 atoms): 7 to 17 s each on 16 vCPUs (AMD EPYC, Intel Xeon).", "PBEsol bands of a bulk crystal, in VASP (2 atoms): 81 s on 16 vCPUs (Intel Xeon).", "RPBE relaxation of a bulk crystal, in VASP, 2 runs (2 atoms): 14 to 15 s each on 16 vCPUs (AMD EPYC, Intel Xeon).", "RPBE bands of a bulk crystal, in VASP (2 atoms): 110 s on 16 vCPUs (Intel Xeon).", "PBEsol bands with spin–orbit coupling of a bulk crystal, in VASP (2 atoms): 362 s on 16 vCPUs (Intel Xeon).", "PBEsol relaxation of a film, in VASP, 2 runs (16 atoms): 350 to 1,011 s each on 16 vCPUs (AMD EPYC).", "r²SCAN relaxation of a film, in VASP (16 atoms): 1,024 s on 16 vCPUs (AMD EPYC).", "r²SCAN single point of a film, in VASP, 2 runs (16 atoms): 389 to 669 s each on 16 vCPUs (AMD EPYC).", "r²SCAN bands of a film, in VASP (16 atoms): 5,004 s on 16 vCPUs (Intel Xeon).", "r²SCAN single point of a bulk crystal, in VASP (2 atoms): 70 s on 16 vCPUs (Intel Xeon).", "PBEsol bands of a film, in VASP (16 atoms): 2,630 s on 16 vCPUs (AMD EPYC).", "PBEsol single point of a bulk crystal, in VASP (2 atoms): 22 s on 16 vCPUs (AMD EPYC).", "RPBE bands of a film, in VASP (16 atoms): 2,499 s on 16 vCPUs (Intel Xeon).", "RPBE single point of a bulk crystal, in VASP (2 atoms): 25 s on 16 vCPUs (AMD EPYC).", "PBEsol bands with spin–orbit coupling of a film, in VASP (16 atoms): 8,434 s on 16 vCPUs (AMD EPYC)."]}